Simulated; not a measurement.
{"formula": "Fe0.25Ga1.75O3", "space_group": "R-3c", "property": "random alloy", "of": {"alloy": "(Fe1-xGax)2O3", "x": 0.875}, "method": {"name": "r²SCAN+U (U = 2.5 eV on Fe) on a special quasirandom cell of 60 atoms, at 0 K and without the entropy of mixing; the gap is HSE06's without spin–orbit coupling, from that cell's highest filled level to its lowest empty one", "program": "The DFT code, and icet 4.0 for the arrangement", "known_error": "In our tests on 44 magnetic insulators of 3d metals, HSE06 missed the measured gap, mostly an edge of absorption, by 0.7 eV on average, and was usually too wide."}, "notes": ["The gap is that of one small arrangement, whose outermost levels may lie on a few atoms, so it can differ in a larger cell.", "r²SCAN+U can choose the wrong magnetic order for an end member, or give one to a crystal that really has none.", "The cell holds only 3 Fe atoms, so it is a rough stand-in for a random alloy.", "The distances are means over each shared site's 6 nearest atoms.", "The formation energy is relative to Fe's fitted energy, α-Ga and O₂'s fitted energy."], "structure": {"cell": {"a": 4.997, "c": 13.483}, "sites": [[{"Fe": 0.125, "Ga": 0.875}, "12c", 0, 0, 0.1446], ["O", "18e", 0.3038, 0, 0.25]], "relaxed_in": "r²SCAN+U", "starting_structure": "one between the relaxed Fe2O3 and Ga2O3, both begun in the structure of Fe2O3, which is a measured one from the Crystallography Open Database"}, "values": {"band_gap_eV": 3.74, "mixing_energy_meV_per_atom": 8.3, "interaction_parameter_eV_per_shared_site": 0.191, "formation_energy_eV_per_atom": -2.093, "net_spin_moment_μB_per_atom": null, "mean_sizes_of_spin_moments_in_atomic_spheres_μB": {"Fe": 3.94}, "density_g_per_cm3": 6.29, "volume_Å3_per_atom": 9.72, "volume_above_vegards_law_percent": 0.2, "mean_nearest_neighbour_distances_Å": {"Fe–O": 2.03, "Ga–O": 2.0}}, "ground_state": {"method": "r²SCAN+U", "program": "dft", "energy_above_hull_meV_per_atom": 24}, "notes_on_the_results": {"notes": ["Among measured and predicted phases the hull is of Ga2O3 (C2/m) and Fe2O3 (R-3c), and lies 16 meV per atom below the end members in this structure, from which the mixing energy is taken.", "The cell's spins were started in the antiferromagnetic order that was found for Fe2O3. No other start was tried, so a lower state may exist, and a real alloy's spins may be disordered. The mixing energy is taken from each end member's own lowest state, which for Ga2O3 has no moments.", "The cell's net moment of 0.08 μB per atom doesn't count as a value, since it depends on how this one arrangement shares the atoms between the two directions of spin.", "The structure is the supercell's average, in Fe2O3's symmetry, and the atoms lie up to 0.04 Å from its sites. A learned potential took the relaxation's first steps, and DFT finished it."]}, "run_times": {"this_property": ["r²SCAN+U single point, 18 runs: from 4 s (10 atoms, 108 k-points, spin-polarised, light settings) to 15 s (10 atoms, 432 k-points, spin-polarised) on 4 vCPUs, summing to 2.4 min.", "r²SCAN+U relaxation (10 atoms, 108 k-points, spin-polarised, 5 steps): 8 s on 4 vCPUs (Intel Xeon 6975P-C).", "r²SCAN+U relaxation (10 atoms, 108 k-points, spin-polarised, 6 steps): 4 s on 16 vCPUs (AMD EPYC 9R45).", "r²SCAN+U single point with band energies, 3 runs (10 atoms, 432 k-points, spin-polarised): from 12 s (bands at 61 k-points) to 25 s (bands at 94 k-points) on 4 vCPUs, summing to 59 s.", "The learned potential PET-MAD, first guess at the structure, which DFT may not use (10 atoms): 11 s on 4 vCPUs (AMD EPYC).", "r²SCAN single point, 2 runs (10 atoms): 6 s (98 k-points, spin-polarised) and 7 s (432 k-points) on 4 vCPUs (AMD EPYC).", "r²SCAN relaxation (10 atoms, 98 k-points, 5 steps): 6 s on 4 vCPUs (AMD EPYC).", "r²SCAN single point with band energies, 2 runs (10 atoms, 432 k-points): 9 s (bands at 24 k-points) and 13 s (bands at 91 k-points) on 4 vCPUs (AMD EPYC).", "The learned potential PET-OMat, relaxations of the shaken end members, with the choice of their supercell (60 atoms): 22 s on 4 vCPUs (AMD EPYC).", "icet and the learned potential PET-OMat, search for a special quasirandom structure, and its relaxation to start DFT from (60 atoms): 25 s on 4 vCPUs (AMD EPYC).", "r²SCAN+U relaxation (60 atoms, 3×3×3 k-mesh, spin-polarised, 5 steps): 96 s on 16 vCPUs (AMD EPYC).", "r²SCAN+U single point (60 atoms, 80 k-points, spin-polarised): 2.4 min on 16 vCPUs (AMD EPYC).", "r²SCAN+U single point with band energies, 3 runs (60 atoms, 80 k-points, spin-polarised): from 2.9 min (bands at 15 k-points) to 4.0 min (bands at 76 k-points) on 16 vCPUs (AMD EPYC), summing to 10 min.", "HSE06 single point with band energies (60 atoms, 12 k-points, bands at 3 k-points, spin-polarised): 2.6 min on 32 vCPUs (AMD EPYC).", "Together these used 5.5 vCPU-hours.", "Its runs, timed or not, include those on its pure end members."]}}